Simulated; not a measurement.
{"material": "amorphous P₁₅Se₅₅Te₃₀", "family": "selector and phase-change alloys", "design": {"base": "Se", "second": "P", "second_percent": 15, "third": "Te", "third_percent": 30, "fourth": null, "fourth_percent": 0}, "nominal_atomic_percent": {"P": 15.0, "Se": 55.0, "Te": 30.0}, "method": "One cell of this glass, which learned potentials quenched from the melt and DFT then relaxed. One cell's values scatter about the glass's. The melts were cooled under a load, which was chosen to bring six trial glasses near their measured densities. So fast a quench leaves more disorder than a real glass has, and the composition may really crystallise or unmix. VASP then calculated the cells in r²SCAN+rVV10 at one k-point, without spin. A cell counts as relaxed if no force is over 0.15 eV/Å. A learned potential proposes how the ions follow a strain or a field, and directions in which it slides are pinned. That can leave one cell's modulus a fifth too high. The moduli are Voigt's averages, an upper bound. Neighbours are counted within 0.4 Å of the sum of their covalent radii but not across four-membered rings, and their means are over the atoms. The mean bond length averages each kind of bond's median. The formation energy is from the elements' crystals and molecules, whose runs had their own cutoff and k-meshes, with no correction. The electrons' responses are plain r²SCAN's. The spectrum is of independent electrons on a finer mesh, with the empty bands raised by HSE06's shift. Tauc's line is fitted where α is 100,000 to 400,000 per cm. The index is at 1550 nm, from that spectrum alone. The index leaves out the defects' absorption, below the Tauc gap or under 0.25 eV in r²SCAN. A nearly gapless cell's index can be a fifth from the others'.", "check_against_measurements": {"summary": "Against measurements on chalcogenide films and glasses, this method's mean error, and its root-mean-square error in a change, were: density 3% low and 4% (32 cases, and 1 with no value); Young's modulus 14% low and 20% (32 cases); index 7% high and 11% (18 cases); dielectric constant κ 4% high and 24% (8 cases, and 2 with no value); Tauc gap 22% low and 29% (27 cases). Over amorphous materials of all sorts, they were 1% high and 2% for 50 bond lengths, and 1% high and 13% for 53 coordination numbers. Between like materials the Tauc gap did no better than predicting no change. There were too few cases to judge dielectric constant κ. No formation energy or thermal conductivity was compared.", "properties": {"density": {"bar": "met", "least_change_taken_as_resolved": "10%"}, "Young's modulus": {"bar": "missed, with an error in a change of 20%, against a bar of 13% and 44% for predicting no change", "least_change_taken_as_resolved": "22%"}, "refractive index": {"bar": "missed, with an error in a change of 11%, against a bar of 3.5% and 22% for predicting no change", "least_change_taken_as_resolved": "13%"}, "mean bond length": {"bar": "missed, with an error in a change of 2.7% among films, against a bar of 2% and 22% for predicting no change", "least_change_taken_as_resolved": "4%"}, "mean coordination number": {"bar": "missed, with an error in a change of 13% (15% among films), against a bar of 10% and 69% for predicting no change", "least_change_taken_as_resolved": "17%"}}, "failed": {"Tauc gap, between like materials": "an error in a change of 29%, against a bar of 9% and 24% for predicting no change"}}, "atoms_in_the_cell": {"P": 16, "Se": 57, "Te": 31}, "density_g_per_cm3": 4.501, "youngs_modulus_gpa": 14.769, "mean_coordination": 2.231, "mean_bond_length_angstrom": 2.465, "formation_energy_ev_per_atom": 0.058, "bulk_modulus_gpa": 14.041, "shear_modulus_gpa": 5.575, "failures": [], "structure_from_the_learned_potential": {"cubic_cell_side_angstrom": 14.87, "positions_angstrom": {"P": [[1.634, 7.088, 12.07], [4.37, 4.096, 14.509], [3.079, 13.045, 8.936], [9.581, 9.279, 0.166], [6.132, 9.151, 0.583], [4.426, 10.499, 1.333], [0.061, 9.798, 4.526], [8.656, 6.879, 10.802], [6.578, 7.422, 7.253], [7.885, 9.163, 7.667], [7.313, 9.709, 9.783], [11.02, 2.27, 1.895], [13.095, 12.539, 3.733], [1.825, 2.012, 13.543], [8.072, 12.447, 7.497], [12.565, 13.03, 10.33]], "Se": [[9.332, 3.816, 1.669], [5.982, 14.458, 4.902], [14.156, 14.245, 2.789], [6.039, 7.281, 1.688], [4.028, 11.029, 9.325], [13.908, 12.563, 5.822], [8.024, 11.917, 9.71], [7.082, 2.855, 11.03], [0.764, 4.688, 3.752], [3.888, 2.758, 12.75], [6.679, 10.837, 6.694], [5.787, 2.646, 6.834], [0.738, 7.154, 10.04], [9.803, 6.292, 8.926], [2.882, 3.918, 1.271], [10.961, 6.989, 5.644], [9.155, 9.056, 11.045], [11.078, 4.587, 4.887], [12.45, 4.191, 12.174], [12.985, 3.203, 1.071], [10.172, 11.592, 6.981], [11.563, 11.092, 10.054], [2.395, 0.489, 0.344], [6.245, 3.577, 0.666], [2.641, 9.343, 1.554], [5.173, 11.224, 3.351], [6.016, 8.924, 13.344], [10.576, 0.591, 0.565], [13.485, 7.667, 0.824], [14.573, 7.594, 4.182], [11.49, 1.87, 3.948], [11.69, 14.372, 8.744], [6.635, 7.454, 5.005], [3.155, 2.507, 9.02], [6.621, 6.538, 10.32], [4.457, 7.873, 8.003], [4.688, 6.34, 13.801], [12.199, 14.065, 12.233], [9.309, 5.92, 12.714], [10.927, 11.108, 0.441], [9.924, 8.005, 2.091], [13.121, 2.511, 13.714], [3.757, 6.325, 11.644], [13.621, 10.18, 6.373], [7.373, 13.911, 12.389], [10.939, 13.195, 3.6], [1.378, 0.565, 11.834], [14.706, 12.943, 9.709], [0.585, 5.368, 13.105], [7.897, 10.497, 1.166], [13.425, 10.525, 2.843], [9.123, 2.041, 7.711], [2.889, 12.86, 6.666], [5.019, 14.372, 9.11], [1.72, 8.942, 13.167], [14.55, 3.567, 7.196], [4.483, 12.223, 14.863]], "Te": [[8.233, 0.914, 10.02], [3.64, 0.291, 5.77], [4.399, 8.326, 3.87], [4.967, 14.196, 11.672], [13.571, 13.997, 0.218], [6.927, 1.172, 14.189], [8.681, 4.184, 4.238], [12.971, 10.859, 13.635], [7.964, 14.708, 1.469], [2.645, 5.153, 5.956], [7.796, 4.215, 7.4], [5.279, 13.829, 2.504], [13.638, 9.16, 10.171], [12.227, 1.65, 10.166], [0.414, 1.381, 6.121], [3.124, 9.267, 6.322], [0.827, 5.647, 0.797], [9.729, 11.179, 4.523], [13.31, 7.07, 6.53], [4.583, 3.397, 4.769], [4.23, 11.416, 11.849], [0.602, 11.004, 11.387], [0.755, 2.224, 9.927], [1.016, 2.218, 3.495], [12.886, 8.165, 13.184], [9.85, 3.58, 11.757], [1.325, 13.149, 14.558], [11.413, 6.145, 1.263], [3.576, 5.002, 8.603], [11.987, 3.01, 7.706], [12.271, 6.415, 9.576]]}}, "structure_relaxed_by_dft": {"cubic_cell_side_angstrom": 14.892, "positions_angstrom": {"P": [[1.579, 7.054, 11.958], [4.379, 4.214, 14.396], [3.083, 12.919, 9.261], [9.493, 9.24, 0.556], [6.18, 9.287, 0.699], [4.487, 10.707, 1.338], [0.214, 9.98, 4.713], [8.579, 6.787, 10.823], [6.512, 7.469, 7.186], [7.754, 9.212, 7.728], [7.231, 9.679, 9.865], [11.18, 2.293, 1.859], [13.107, 12.528, 3.745], [1.741, 2.092, 13.549], [8.258, 12.445, 7.662], [12.479, 13.023, 10.269]], "Se": [[9.555, 3.956, 1.645], [6.274, 14.096, 5.172], [14.152, 14.202, 2.731], [5.836, 7.333, 1.642], [4.103, 10.864, 9.447], [13.938, 12.743, 5.848], [8.096, 11.863, 9.858], [6.95, 2.842, 11.181], [0.763, 4.596, 4.101], [3.823, 2.817, 12.708], [6.691, 11.027, 6.814], [6.087, 2.76, 5.781], [0.715, 7.063, 9.924], [9.766, 6.172, 8.972], [2.773, 4.071, 1.081], [11.025, 7.109, 5.708], [9.121, 8.955, 11.011], [11.324, 4.762, 4.852], [12.371, 3.924, 12.064], [13.083, 3.159, 0.847], [10.27, 11.453, 7.032], [11.637, 10.969, 9.956], [2.276, 0.624, 0.379], [6.244, 3.74, 0.5], [2.626, 9.683, 1.33], [5.121, 11.33, 3.428], [6.494, 9.172, 13.519], [10.616, 0.526, 0.701], [13.54, 8.016, 0.473], [14.875, 7.738, 4.492], [11.74, 2.033, 3.907], [11.592, 14.296, 8.702], [6.61, 7.58, 4.936], [3.084, 2.302, 8.954], [6.558, 6.529, 10.24], [4.324, 7.703, 7.803], [4.635, 6.41, 13.678], [11.971, 13.78, 12.26], [9.165, 5.858, 12.777], [11.145, 10.85, 0.593], [10.125, 7.994, 2.368], [13.131, 2.251, 13.604], [3.739, 6.474, 11.501], [13.747, 10.438, 6.502], [7.489, 13.913, 12.556], [10.929, 13.106, 3.539], [1.358, 0.54, 11.923], [14.658, 12.979, 9.745], [0.485, 5.34, 13.018], [7.909, 10.432, 1.716], [13.497, 10.456, 3.052], [8.944, 2.087, 7.738], [2.703, 13.191, 7.017], [4.962, 14.283, 9.436], [1.455, 8.855, 13.137], [14.498, 3.45, 7.256], [4.736, 12.546, 0.151]], "Te": [[8.061, 0.93, 10.042], [4.355, 0.225, 6.467], [4.366, 8.472, 3.855], [4.981, 13.782, 12.022], [13.67, 13.76, 0.2], [6.994, 1.063, 14.247], [8.937, 4.262, 4.156], [11.618, 10.702, 12.971], [8.021, 14.812, 1.645], [2.925, 5.379, 5.529], [7.687, 4.236, 7.349], [5.322, 13.953, 2.705], [13.768, 9.172, 9.988], [12.162, 1.63, 10.171], [0.628, 1.362, 6.279], [3.387, 9.575, 6.372], [0.897, 5.877, 0.551], [9.685, 11.17, 4.59], [13.33, 7.177, 6.652], [4.832, 3.961, 4.002], [3.996, 11.161, 11.961], [0.564, 11.048, 11.322], [0.591, 2.028, 9.934], [0.999, 2.183, 3.622], [12.848, 8.14, 12.835], [9.595, 3.501, 11.872], [1.459, 13.153, 14.706], [11.663, 6.352, 1.163], [3.443, 4.669, 8.286], [11.953, 2.97, 7.722], [12.211, 6.33, 9.664]]}}, "run_times": ["melt and quench on a learned NEP in LAMMPS, and an anneal on PET-MAD-S 1.6, 6 runs (96 to 104 atoms): 1,000 to 1,314 s each on 4 vCPUs (AMD EPYC).", "r²SCAN+rVV10 relaxation in VASP, 6 runs (96 to 104 atoms): 714 to 2,616 s each on 16 vCPUs (AMD EPYC, Intel Xeon).", "r²SCAN response to a field in VASP, 2 runs (96 to 104 atoms): 1,118 to 1,354 s each on 16 vCPUs (Intel Xeon).", "r²SCAN+rVV10 force constants in VASP, 2 runs (96 to 104 atoms): 474 to 719 s each on 16 vCPUs (AMD EPYC, Intel Xeon).", "r²SCAN+rVV10 elastic constants in VASP, 6 runs (96 to 104 atoms): 947 to 1,743 s each on 16 vCPUs (AMD EPYC, Intel Xeon).", "HSE06 levels in VASP, 4 runs (96 to 104 atoms): 136 to 290 s each on 16 vCPUs (AMD EPYC, Intel Xeon).", "r²SCAN optical spectrum in VASP, 4 runs (96 to 104 atoms): 475 to 970 s each on 16 vCPUs (AMD EPYC, Intel Xeon).", "r²SCAN response to a field in VASP, with no result, 2 runs: 74 to 125 s each on 16 vCPUs (AMD EPYC, Intel Xeon)."]}